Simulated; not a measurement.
{"material": "amorphous Si₀.₈Sc₀.₂O₁.₉ on 4H-SiC", "family": "amorphous insulators on GaN and silicon carbide", "design": {"channel": "4H-SiC", "host": "Si", "guest": "Sc", "share": 0.2, "nitrogen": 0}, "what": "one cell of amorphous Si₀.₈Sc₀.₂O₁.₉", "formula": "Sc8O76Si32", "method": "Quenched from the melt with the learned potential PET-MAD, which also gave the vibrations, and relaxed with its cell in r²SCAN (our DFT code). The gap with vibrations is from one snapshot, so its difference from the gap at rest is noisy. A gap is at Γ. It passes over one filled level for every 20 anions, and up to as many empty ones that are spread over fewer than ten atoms. The optical permittivity is from r²SCAN in VASP.", "check_against_measurements": {"summary": "Barriers for holes were compared with 18 photoemission values from three groups, mostly of simple oxides on GaN. A change of insulator within one group's values was 0.63 eV off, against 1.03 eV for predicting no change, but among the metal oxides alone it was hardly better than predicting no change. Barriers for electrons failed the same check (1.6 eV off, no better than no change), and oxynitrides, the interface's own dipole and the other properties are unchecked.", "properties": {"barrier for holes": {"bar": "missed, with an error in a change of 0.63 eV, where 0.5 was allowed and predicting no change gives 1.03", "least_change_taken_as_resolved": "0.65 eV"}}, "failed": {"barrier for electrons": "an error in a change of 1.63 eV, against a bar of 0.50 and 1.60 for predicting no change"}}, "known_limit": "Against 12 measured cases on GaN and SiC, ten of this method's conduction edges were within about 0.8 eV, as often high as low. MgO's was about 3 eV too low, and that of an oxide of Al and Ti 1.5 eV too high. So a change in the barrier for electrons between insulators was no better than predicting none.", "caveats": ["By our own rule, a cell is partly crystallised if its cations' strongest Bragg peak is over half a perfect crystal's. Glassy ones have 0.15 to 0.4 of it, and some lie between.", "The hybrid's gaps of these glasses can miss those of real films by about 2 eV either way. Silica's is 9.9 eV against a measured 8.9 (Afanas'ev and Stesmans, 2000), and MgO's barriers on GaN are 2.3 eV for holes and 0.1 for electrons, against a measured 1.2 and 2.8 (Supardan and colleagues, 2019)."], "quench_ps": 13.8, "partly_crystallised": false, "density_g_cm3": 2.492, "optical_permittivity_zz": 2.421, "gap_ev": {"r2scan": 5.182, "hse06": 6.55, "dielectric_dependent_pbe0": 8.683, "dielectric_dependent_pbe0_with_vibrations": 9.1}, "cations": {"Sc": {"anions_around": 5.375, "median_bond_angstrom": 2.067}, "Si": {"anions_around": 4.0, "median_bond_angstrom": 1.621}}, "largest_force_left_ev_angstrom": 0.043, "structure_from_learned_potential": {"lattice_angstrom": [[11.801, 0.0, 0.0], [0.0, 11.801, 0.0], [0.0, 0.0, 11.801]], "sites_fractional": [["O", 0.4753, 0.7653, 0.3188], ["O", 0.7785, 0.0805, 0.4357], ["O", 0.0538, 0.6108, 0.5307], ["O", 0.5612, 0.3965, 0.8502], ["Si", 0.1064, 0.6856, 0.6329], ["Si", 0.8026, 0.7871, 0.5633], ["Sc", 0.7861, 0.4313, 0.2857], ["Si", 0.9754, 0.2737, 0.0092], ["O", 0.776, 0.0643, 0.9147], ["O", 0.0517, 0.3228, 0.6975], ["O", 0.124, 0.8134, 0.5734], ["Si", 0.94, 0.8219, 0.7663], ["O", 0.4541, 0.7555, 0.5374], ["O", 0.2394, 0.3782, 0.1065], ["Sc", 0.2935, 0.9638, 0.9065], ["Si", 0.903, 0.7477, 0.0166], ["Sc", 0.3182, 0.7451, 0.7886], ["O", 0.1663, 0.0242, 0.1779], ["O", 0.1235, 0.8662, 0.3555], ["Si", 0.2864, 0.9494, 0.1831], ["O", 0.2432, 0.2816, 0.3016], ["Si", 0.0956, 0.0755, 0.072], ["O", 0.7219, 0.047, 0.1322], ["Si", 0.6878, 0.4299, 0.8065], ["O", 0.4278, 0.835, 0.9034], ["O", 0.78, 0.4346, 0.9048], ["Si", 0.2263, 0.2714, 0.4361], ["O", 0.7282, 0.2952, 0.4897], ["O", 0.327, 0.3252, 0.5122], ["O", 0.8438, 0.2561, 0.3119], ["O", 0.2765, 0.9127, 0.7434], ["O", 0.5198, 0.7915, 0.1065], ["O", 0.2749, 0.9365, 0.5073], ["Si", 0.0052, 0.3292, 0.5693], ["O", 0.6258, 0.4517, 0.3233], ["O", 0.5583, 0.7565, 0.7224], ["O", 0.8867, 0.6186, 0.9754], ["O", 0.0244, 0.7647, 0.0797], ["O", 0.8037, 0.8015, 0.0948], ["Si", 0.5053, 0.0837, 0.5956], ["Si", 0.4356, 0.4464, 0.8279], ["Si", 0.6535, 0.2829, 0.6026], ["O", 0.3697, 0.3842, 0.725], ["Si", 0.7828, 0.788, 0.2334], ["O", 0.8966, 0.5241, 0.3695], ["O", 0.364, 0.4308, 0.9398], ["O", 0.2773, 0.7205, 0.424], ["O", 0.6716, 0.5595, 0.7567], ["Si", 0.1997, 0.828, 0.457], ["O", 0.6257, 0.9205, 0.9632], ["Si", 0.5011, 0.493, 0.2952], ["Si", 0.323, 0.3164, 0.1946], ["Si", 0.4072, 0.305, 0.6202], ["O", 0.8595, 0.2355, 0.064], ["O", 0.3399, 0.9878, 0.3028], ["O", 0.4133, 0.1698, 0.6551], ["O", 0.9079, 0.7657, 0.2807], ["O", 0.42, 0.3925, 0.2514], ["Si", 0.543, 0.8147, 0.9739], ["Sc", 0.0239, 0.8743, 0.2281], ["O", 0.1577, 0.1384, 0.7415], ["Si", 0.2312, 0.4244, 0.977], ["O", 0.8226, 0.8151, 0.6968], ["Si", 0.8304, 0.9623, 0.3867], ["O", 0.9774, 0.4102, 0.9982], ["O", 0.4413, 0.5631, 0.4033], ["O", 0.3609, 0.1183, 0.9147], ["O", 0.9304, 0.0046, 0.3017], ["Si", 0.928, 0.5602, 0.4953], ["O", 0.6698, 0.81, 0.5374], ["O", 0.1727, 0.3324, 0.8879], ["O", 0.9267, 0.4413, 0.5677], ["Si", 0.5521, 0.8232, 0.6037], ["Si", 0.413, 0.6963, 0.4198], ["O", 0.5599, 0.1248, 0.0131], ["O", 0.3838, 0.2106, 0.1304], ["Sc", 0.1574, 0.9886, 0.667], ["O", 0.5338, 0.3468, 0.5859], ["O", 0.373, 0.9954, 0.0843], ["O", 0.1834, 0.5508, 0.9831], ["O", 0.6792, 0.6988, 0.2428], ["Si", 0.1043, 0.2494, 0.8004], ["Sc", 0.9328, 0.0274, 0.9032], ["Si", 0.5785, 0.6486, 0.8018], ["Sc", 0.8519, 0.1236, 0.1856], ["Si", 0.5452, 0.7115, 0.2125], ["Si", 0.3279, 0.0379, 0.428], ["O", 0.8713, 0.8826, 0.4916], ["O", 0.6056, 0.699, 0.9254], ["O", 0.0151, 0.713, 0.7338], ["O", 0.9076, 0.8309, 0.9021], ["Si", 0.6727, 0.0424, 0.0054], ["O", 0.4984, 0.5851, 0.1909], ["O", 0.0017, 0.9451, 0.7504], ["Si", 0.8591, 0.4859, 0.0067], ["O", 0.8387, 0.6579, 0.5391], ["O", 0.9669, 0.0206, 0.0805], ["O", 0.4545, 0.0742, 0.4666], ["O", 0.5195, 0.9532, 0.6355], ["O", 0.7374, 0.8964, 0.3087], ["Sc", 0.1821, 0.7067, 0.0441], ["O", 0.1101, 0.3283, 0.4791], ["O", 0.2164, 0.7861, 0.9098], ["O", 0.4514, 0.5856, 0.8027], ["O", 0.7205, 0.3386, 0.7091], ["Si", 0.4245, 0.1215, 0.0337], ["O", 0.2491, 0.8221, 0.1567], ["O", 0.136, 0.0253, 0.9528], ["Si", 0.8244, 0.2103, 0.4403], ["O", 0.9305, 0.2191, 0.5288], ["O", 0.2325, 0.1339, 0.4569], ["O", 0.9927, 0.2082, 0.8822], ["O", 0.2247, 0.6497, 0.6856], ["O", 0.6256, 0.1475, 0.6146], ["O", 0.8044, 0.4766, 0.1288], ["O", 0.0786, 0.2121, 0.0829]]}, "structure_after_r2scan": {"lattice_angstrom": [[11.866, 0.249, 0.018], [0.249, 11.596, -0.575], [0.018, -0.575, 12.017]], "sites_fractional": [["O", 0.4671, 0.7604, 0.2881], ["O", 0.7868, 0.083, 0.4413], ["O", 0.0629, 0.5986, 0.5184], ["O", 0.5618, 0.3998, 0.8639], ["Si", 0.1165, 0.6788, 0.6202], ["Si", 0.8074, 0.7882, 0.5529], ["Sc", 0.8077, 0.4178, 0.257], ["Si", 0.9761, 0.2854, 0.0305], ["O", 0.7591, 0.0682, 0.9415], ["O", 0.0348, 0.3263, 0.7208], ["O", 0.1291, 0.8064, 0.568], ["Si", 0.9432, 0.8236, 0.7585], ["O", 0.4592, 0.7771, 0.5081], ["O", 0.2437, 0.3888, 0.1167], ["Sc", 0.2973, 0.9635, 0.9006], ["Si", 0.9027, 0.7594, 0.0014], ["Sc", 0.3324, 0.74, 0.7697], ["O", 0.1582, 0.0296, 0.1792], ["O", 0.1099, 0.8511, 0.3587], ["Si", 0.2767, 0.9479, 0.1808], ["O", 0.2379, 0.3259, 0.3219], ["Si", 0.0961, 0.0795, 0.0722], ["O", 0.7184, 0.0706, 0.1568], ["Si", 0.6867, 0.4212, 0.8151], ["O", 0.4417, 0.8485, 0.883], ["O", 0.7785, 0.4365, 0.911], ["Si", 0.2312, 0.2888, 0.4473], ["O", 0.7264, 0.2949, 0.5073], ["O", 0.3339, 0.335, 0.5253], ["O", 0.8535, 0.2531, 0.3295], ["O", 0.2758, 0.906, 0.7376], ["O", 0.4948, 0.7551, 0.0715], ["O", 0.2551, 0.9461, 0.5022], ["Si", 0.0048, 0.3335, 0.5896], ["O", 0.6461, 0.436, 0.2973], ["O", 0.5395, 0.7272, 0.6925], ["O", 0.8861, 0.6254, 0.9616], ["O", 0.0254, 0.778, 0.0579], ["O", 0.8074, 0.8214, 0.0854], ["Si", 0.5013, 0.0745, 0.5992], ["Si", 0.4359, 0.4519, 0.8449], ["Si", 0.6522, 0.2708, 0.6125], ["O", 0.3668, 0.3905, 0.7416], ["Si", 0.7788, 0.7889, 0.2137], ["O", 0.9127, 0.4943, 0.366], ["O", 0.3626, 0.4405, 0.9531], ["O", 0.2843, 0.7191, 0.4086], ["O", 0.6686, 0.5392, 0.7499], ["Si", 0.1962, 0.8236, 0.4508], ["O", 0.6159, 0.9223, 0.0079], ["Si", 0.5209, 0.4834, 0.2772], ["Si", 0.3156, 0.3273, 0.21], ["Si", 0.4077, 0.3092, 0.6321], ["O", 0.8693, 0.2699, 0.1091], ["O", 0.3324, 0.9751, 0.3017], ["O", 0.4107, 0.1724, 0.6578], ["O", 0.902, 0.7501, 0.2558], ["O", 0.4315, 0.3843, 0.2485], ["Si", 0.5415, 0.8167, 0.9659], ["Sc", 0.0249, 0.8541, 0.2253], ["O", 0.148, 0.1364, 0.7483], ["Si", 0.2317, 0.4239, 0.9893], ["O", 0.8304, 0.8214, 0.6851], ["Si", 0.8302, 0.9586, 0.382], ["O", 0.9767, 0.4187, 0.0045], ["O", 0.4671, 0.569, 0.3852], ["O", 0.3586, 0.1184, 0.933], ["O", 0.9268, 0.9922, 0.2943], ["Si", 0.937, 0.5481, 0.4892], ["O", 0.6728, 0.8063, 0.5394], ["O", 0.1728, 0.3263, 0.9009], ["O", 0.9285, 0.4503, 0.5788], ["Si", 0.5515, 0.8181, 0.5976], ["Si", 0.421, 0.7021, 0.3954], ["O", 0.5452, 0.1318, 0.047], ["O", 0.3517, 0.1975, 0.1566], ["Sc", 0.1517, 0.9806, 0.6712], ["O", 0.535, 0.3455, 0.6077], ["O", 0.3648, 0.9849, 0.0858], ["O", 0.1707, 0.5484, 0.9917], ["O", 0.6722, 0.7083, 0.201], ["Si", 0.0921, 0.2509, 0.8149], ["Sc", 0.9163, 0.035, 0.9072], ["Si", 0.5791, 0.6433, 0.7872], ["Sc", 0.8597, 0.1268, 0.1978], ["Si", 0.5388, 0.6982, 0.1812], ["Si", 0.3234, 0.0336, 0.4272], ["O", 0.869, 0.8783, 0.4805], ["O", 0.6247, 0.7182, 0.8951], ["O", 0.0257, 0.713, 0.7228], ["O", 0.9025, 0.8354, 0.8909], ["Si", 0.6621, 0.0508, 0.0359], ["O", 0.513, 0.5626, 0.1714], ["O", 0.9994, 0.9487, 0.755], ["Si", 0.8592, 0.5008, 0.0062], ["O", 0.8466, 0.6557, 0.5232], ["O", 0.9636, 0.0402, 0.0717], ["O", 0.4502, 0.0489, 0.4735], ["O", 0.5186, 0.9499, 0.6494], ["O", 0.7343, 0.895, 0.3056], ["Sc", 0.1841, 0.7124, 0.0247], ["O", 0.1163, 0.333, 0.5111], ["O", 0.2395, 0.7788, 0.8996], ["O", 0.4544, 0.589, 0.8162], ["O", 0.72, 0.3118, 0.7259], ["Si", 0.411, 0.1165, 0.0542], ["O", 0.2335, 0.8194, 0.1558], ["O", 0.1407, 0.0195, 0.9556], ["Si", 0.8295, 0.2144, 0.452], ["O", 0.9355, 0.2219, 0.5383], ["O", 0.2432, 0.1485, 0.4398], ["O", 0.9844, 0.2108, 0.8999], ["O", 0.2364, 0.643, 0.6668], ["O", 0.6218, 0.1348, 0.6072], ["O", 0.8089, 0.5113, 0.1283], ["O", 0.0839, 0.2212, 0.0897]]}, "run_times": ["r²SCAN and HSE06 on the channel's crystal in our DFT code (8 atoms): 8 s on 16 vCPUs (Intel Xeon).", "melt, quench and vibrations of the glass with PET-MAD, 6 runs (116 atoms): 1,742 to 3,213 s each on 4 vCPUs (AMD EPYC, Intel Xeon).", "r²SCAN relaxation of the glass in our DFT code, 6 runs (116 atoms): 104 to 599 s each on 16 vCPUs (AMD EPYC, Intel Xeon).", "levels of the glass in our DFT code, once with HSE06 and twice with dielectric-dependent PBE0, 6 runs (116 atoms): 260 to 508 s each on 16 vCPUs (AMD EPYC, Intel Xeon).", "melt and quench of the insulator on the channel with PET-MAD, 10 runs (296 atoms): 792 to 1,860 s each on 16 vCPUs (AMD EPYC, Intel Xeon).", "r²SCAN relaxation of the stack in our DFT code, 10 runs (392 atoms): 234 to 524 s each on 16 vCPUs (AMD EPYC, Intel Xeon)."]}